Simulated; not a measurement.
{"formula": "Ti8WBi2", "space_group": "C2/m", "property": "altermagnetism and spin splitting", "method": {"name": "r²SCAN", "program": "dft", "known_error": "Its classing of a given order agreed with a second analysis for all 137 antiferromagnets in our tests, so it is as sure as the calculated order and structure."}, "notes": ["The values leave out spin–orbit coupling.", "The remaining notes are on the crystal's structure and ground state.", "r²SCAN can give a metal moments that are too large, or that the real one lacks, and can choose the wrong order."], "caution": "The crystal's structure or ground state is in some doubt; see the notes after the results.", "values": {"is_altermagnet": false, "largest_spin_moment_within_a_sphere_μB": 0.87}, "structure": {"cell": {"a": 14.632, "b": 4.707, "c": 6.384, "beta": 110.39}, "sites": [["Ti", "4i", 0.1033, 0, 0.412], ["Ti", "4i", 0.1479, 0, 0.8981], ["Ti", "4i", 0.338, 0, 0.8299], ["Ti", "4i", 0.4942, 0, 0.2465], ["W", "2a", 0, 0, 0], ["Bi", "4i", 0.3088, 0, 0.3279]], "relaxed_in": "r²SCAN", "starting_structure": "a calculated one from the Alexandria database"}, "ground_state": {"method": "r²SCAN", "program": "dft", "energy_above_hull_meV_per_atom": 98, "magnetic_order": "antiferromagnetic"}, "notes_on_the_results": {"notes": ["In the calculated order, spins are parallel out to 2.89 Å, and opposed in all of the Ti1–Ti2 pairs at 2.94 Å and in all of the Ti2–Ti3 pairs at 2.96 Å. That leaves out the Ti atoms with smaller moments. An element's sites are numbered as they come in the structure. The real crystal's pattern can be another.", "It isn't an altermagnet, since an inversion takes one spin's atoms to the other's, which makes the two spins' bands the same at every k-point. None of the orders that were searched is one.", "The remaining notes are on the crystal's structure and ground state.", "Started from a learned potential's guess instead, DFT relaxes the crystal into another form, with space group Immm and 19.02 Å³ per atom, which is 4 meV per atom lower."]}}